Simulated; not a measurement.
{"formula": "CsLaCd2Cl8", "space_group": "P-1", "property": "relaxed structure and formation energy", "method": {"name": "r²SCAN+rVV10", "program": "dft"}, "notes": ["The hull is built from a list of measured and predicted phases of these elements, in the same method. Most of those were relaxed by a learned potential and then loosely by DFT, which in a few left the potential's cell as it was.", "A label such as Cl1 counts that element's sites, in the structure's order.", "The formation energy is relative to bcc Cs, double hcp La, hcp Cd and Cl₂ molecules.", "Our list of phases has no other structure of this formula, so none was compared.", "The gap of a halide in r²SCAN+rVV10 is typically 25 to 35% too narrow, by our tests."], "structure": {"cell": {"a": 6.3, "b": 6.721, "c": 9.43, "alpha": 71.79, "beta": 76.99, "gamma": 78.75}, "sites": [["Cs", "1a", 0, 0, 0], ["La", "1b", 0, 0, 0.5], ["Cd", "2i", 0.4735, 0.4605, 0.2162], ["Cl", "2i", 0.124, 0.6643, 0.7523], ["Cl", "2i", 0.2558, 0.7807, 0.3028], ["Cl", "2i", 0.3217, 0.2396, 0.4826], ["Cl", "2i", 0.4314, 0.2519, 0.0445]], "relaxed_in": "r²SCAN+rVV10", "before_relaxation": {"source": "a calculated one from the Alexandria database", "space_group": "P-1", "cell": {"a": 6.72, "b": 6.904, "c": 9.774, "alpha": 73.92, "beta": 76.6, "gamma": 75.72}, "sites": [["Cs", "1a", 0, 0, 0], ["La", "1b", 0, 0, 0.5], ["Cd", "2i", 0.4624, 0.4513, 0.2124], ["Cl", "2i", 0.1635, 0.7068, 0.7346], ["Cl", "2i", 0.2458, 0.7823, 0.2965], ["Cl", "2i", 0.296, 0.2384, 0.4567], ["Cl", "2i", 0.3955, 0.2851, 0.0287]]}}, "values": {"formation_energy_eV_per_atom": -1.974, "energy_above_hull_meV_per_atom": 117, "cohesive_energy_eV_per_atom": 3.49, "band_gap_eV": 4.09, "gap_is_direct": false, "least_direct_gap_eV": 4.21, "density_g_per_cm3": 3.54, "volume_Å3_per_atom": 30.51, "magnetic_order": "none", "dimensions_of_bonding": 3, "is_polar": false, "nearest_neighbours_Å": {"Cd–Cl": 2.53, "La–Cl": 2.77, "Cs–Cl": 3.38}, "neighbours": {"Cs": "8 Cl at 3.38 to 3.64 Å", "La": "6 Cl (4 at 2.77 and 2 at 2.86 Å) [LaCl₆ octahedron, angles 85 to 95°]", "Cd": "5 Cl at 2.53 to 2.64 Å", "Cl1 and Cl2": "1 Cd at 2.56 to 2.57 Å, 1 La at 2.77 to 2.86 Å and 1 Cs at 3.38 to 3.60 Å", "Cl3": "1 Cd at 2.56 Å and 1 La at 2.77 Å", "Cl4": "2 Cd at 2.53 and 2.64 Å (98° apart) and 2 Cs at 3.63 and 3.64 Å"}, "shortest_distances_of_other_pairs_Å": {"Cd–Cd": 3.89}, "lowest_mixture_of_other_formulas": [{"formula": "CsCdCl3", "space_group": "P6_3/mmc", "share_of_atoms": 0.417, "formation_energy_eV_per_atom": -1.864, "structure_is_from": "the Materials Project"}, {"formula": "LaCl3", "space_group": "P6_3/m", "share_of_atoms": 0.333, "formation_energy_eV_per_atom": -2.871, "structure_is_from": "the Materials Project"}, {"formula": "CdCl2", "space_group": "R-3m", "share_of_atoms": 0.25, "formation_energy_eV_per_atom": -1.429, "structure_is_from": "the Materials Project"}], "energy_above_that_mixture_meV_per_atom": 117}, "notes_on_the_results": {"notes": ["DFT reaches this structure both by itself and after a learned potential has taken the relaxation's first steps. No distortion of lower symmetry was looked for, except any that an order of spins or orbitals brings, so the crystal may be unstable against one.", "Through its 6 Cl, La shares corners with 6 Cd. Through its 5 Cl, Cd shares an edge with 1 Cd, and corners with 3 La. That count leaves out Cs.", "No moments survive from a start with parallel spins.", "The band gap is indirect, from a point near k = (−0.29, 0.11, 0.46) to Γ. The least direct gap lies at Γ. Here k is in the reciprocal axes of the conventional cell."], "on_the_method": {"known_error": "On compounds with a large volume per atom in our tests, it missed measured formation enthalpies by 0.06 eV per atom and volumes by 1.7% on average. Its competing phases and elements may have used any of our builds. Put on one zero, their energies agreed within 0.13 meV per atom in nine of ten, but about one magnetic run in fifty ended in another state."}}, "run_times": {"relaxation_and_ground_state": ["The learned potential PET-MAD, first guess at the structure, which DFT may not use (12 atoms): 20 s on 4 vCPUs (AMD EPYC).", "r²SCAN+rVV10 single point, 3 runs (12 atoms): from 6 s (32 k-points, spin-polarised) to 16 s (120 k-points) on 16 vCPUs, summing to 32 s.", "r²SCAN+rVV10 relaxation, 3 runs (12 atoms): from 7 s (18 k-points, 2 steps) to 13 s (18 k-points, 6 steps) on 16 vCPUs (Intel Xeon), summing to 32 s.", "r²SCAN+rVV10 single point with band energies, 2 runs (12 atoms, 32 k-points): 11 s (bands at 113 k-points) and 11 s (bands at 59 k-points) on 16 vCPUs (Intel Xeon).", "Together these used 24 vCPU-minutes."]}}